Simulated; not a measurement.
{"formula": "Ba3Au4Sb4", "space_group": "Immm", "property": "Mössbauer parameters", "of": {"nucleus": "197Au"}, "method": {"name": "r²SCAN+rVV10", "program": "dft", "known_error": "Those of linear gold(I) were 11 to 38% too small, and those of square-planar gold(III) up to 1.9 mm/s off, most of all where the measured one is near zero."}, "notes": ["Spin–orbit coupling is left out, which can move the gradients at and beside Au and Sb. In our tests it moved some heavy elements' by next to nothing, and Bi's in Bi₂Se₃ by over half.", "The line was fitted to shifts from −1.47 to +2.45 mm/s, so one outside that range may be further off."], "values": {"sites": {"Au1": {"isomer_shift_mm_per_s": null, "quadrupole_splitting_mm_per_s": 5.07, "Vzz_1e21_V_per_m2": 47.2, "asymmetry": 0.28, "Vzz_axis": "along b"}, "Au2": {"isomer_shift_mm_per_s": null, "quadrupole_splitting_mm_per_s": -1.19, "Vzz_1e21_V_per_m2": -11.2, "asymmetry": 0.06, "Vzz_axis": "along c (towards a neighbouring Sb)"}}}, "structure": {"cell": {"a": 4.758, "b": 4.777, "c": 28.05}, "sites": [["Ba", "2a", 0, 0, 0], ["Ba", "4j", 0.5, 0, 0.146], ["Au", "4i", 0, 0, 0.4515], ["Au", "4j", 0.5, 0, 0.3055], ["Sb", "4i", 0, 0, 0.2498], ["Sb", "4j", 0.5, 0, 0.4024]], "relaxed_in": "r²SCAN+rVV10", "starting_structure": "a calculated one from the Alexandria database"}, "ground_state": {"method": "r²SCAN+rVV10", "program": "dft", "energy_above_hull_meV_per_atom": 70, "magnetic_order": "none"}, "notes_on_the_results": {"notes": ["The parameters are for atoms at rest. Velocities are for the γ ray of 77.3 keV. The splitting has the sign of eQVzz, for the ground level's tabulated quadrupole moment Q of +547 mb (Stone, IAEA, INDC(NDS)-0833, 2021). A site's number counts its element's sites in the structure's order.", "At Au1 the isomer shift comes out as +3.54 mm/s.", "At Au2 the isomer shift comes out as +2.33 mm/s.", "By Löwdin's projections in the DFT code, Au1's d orbitals hold 9.70 electrons, and dxy + dx²−y² − (dxz + dyz)/2 − dz² is −0.03, with z along the axis of Vzz; Au2's d orbitals hold 9.65 electrons, and dxy + dx²−y² − (dxz + dyz)/2 − dz² is 0.00, with z along the axis of Vzz. These counts move charge from anions to cations, so they compare only between sites with like neighbours, and to about 0.03 electron. A positive imbalance makes Vzz more positive, but uneven p orbitals, which aren't counted, often outweigh it.", "The isomer shift is against a source in Pt, from the density at the nucleus by a straight line that is fitted to the measured shifts of 12 sites. It misses those by nearly a fifth of their range, so the shift isn't given as a value.", "The remaining notes are on the crystal's structure and ground state.", "Another structure of this formula, one from Alexandria in space group C2/m, lies 27 meV per atom below the crystal."]}, "run_times": {"this_property": ["r²SCAN+rVV10 single point with electric field gradients (11 atoms, 675 k-points): 2.1 min on 4 vCPUs (Intel Xeon).", "r²SCAN+rVV10 single point with electric field gradients on a coarser k-mesh as a check (11 atoms, 288 k-points): 80 s on 4 vCPUs (Intel Xeon).", "r²SCAN+rVV10 single point (11 atoms, 288 k-points): 18 s on 16 vCPUs (Intel Xeon).", "Together these used 19 vCPU-minutes."]}}